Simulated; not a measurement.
{"formula": "YIrIn2", "space_group": "Cmcm", "property": "relaxed structure and formation energy", "method": {"name": "r²SCAN", "program": "dft", "known_error": "On alloys and other crystals with few anions or none in our tests, it missed measured formation enthalpies by 0.05 eV per atom and volumes by 1.5% on average. Its competing phases and elements may have used any of our builds. Put on one zero, their energies agreed within 0.13 meV per atom in nine of ten, but about one magnetic run in fifty ended in another state."}, "notes": ["A learned potential took the relaxation's first steps, and DFT finished it. No distortion of lower symmetry was looked for, except any that an order of spins or orbitals brings, so the crystal may be unstable against one.", "The values with spin–orbit coupling rest on a further run, with no atom moved. All the others leave it out.", "The hull is built from a list of measured and predicted phases of these elements, in the same method. Most of those were relaxed by a learned potential and then loosely by DFT, which in a few left the potential's cell as it was.", "In our tests the cohesive energies of 22 transition metals missed by 0.4 eV per atom on average, and a compound carries its elements' errors in proportion.", "The states at the Fermi level are averaged over about 0.1 eV.", "The formation energy is relative to hcp Y (ferromagnetic in r²SCAN, unlike the real metal; the moments lower that metal by about 40 meV per Y atom), fcc Ir and tetragonal In.", "Our list of phases has no other structure of this formula, so none was compared."], "structure": {"cell": {"a": 4.304, "b": 10.226, "c": 7.94}, "sites": [["Y", "4c", 0, 0.0708, 0.25], ["Ir", "4c", 0, 0.7797, 0.25], ["In", "8f", 0, 0.3566, 0.0505]], "relaxed_in": "r²SCAN", "before_relaxation": {"source": "a calculated one from the Alexandria database", "space_group": "Cmcm", "cell": {"a": 4.306, "b": 10.209, "c": 8.104}, "sites": [["Y", "4c", 0, 0.0704, 0.25], ["Ir", "4c", 0, 0.7776, 0.25], ["In", "8f", 0, 0.3571, 0.0503]]}}, "values": {"formation_energy_eV_per_atom": -0.673, "energy_above_hull_meV_per_atom": 0, "cohesive_energy_eV_per_atom": 4.68, "band_gap_eV": 0.0, "states_at_fermi_level_per_eV_per_atom": 0.56, "unenhanced_sommerfeld_coefficient_mJ_per_K2_per_mol_of_atoms": 1.32, "density_g_per_cm3": 9.71, "volume_Å3_per_atom": 21.84, "magnetic_order": "none", "formation_energy_with_spin_orbit_eV_per_atom": -0.669, "band_gap_with_spin_orbit_eV": 0.0, "states_at_fermi_level_with_spin_orbit_per_eV_per_atom": 0.54, "dimensions_of_bonding": 3, "is_polar": false, "nearest_neighbours_Å": {"Ir–In": 2.76, "Y–Ir": 2.98}, "neighbours": {"Y": "3 Ir (1 at 2.98 and 2 at 3.03 Å) and 10 In (4 at 3.30, 2 at 3.32 and 4 at 3.45 Å)", "Ir": "6 In (2 at 2.76 and 4 at 2.79 Å) and 3 Y (1 at 2.98 and 2 at 3.03 Å)", "In": "3 Ir (1 at 2.76 and 2 at 2.79 Å), 4 In (1 at 3.04 and 3 at 3.17 Å) and 5 Y (2 at 3.30, 1 at 3.32 and 2 at 3.45 Å)"}, "lowest_mixture_of_other_formulas": [{"formula": "YIrIn", "space_group": "P-62m", "share_of_atoms": 0.562, "formation_energy_eV_per_atom": -0.803, "structure_is_by_analogy": true}, {"formula": "YIrIn5", "space_group": "P4/mmm", "share_of_atoms": 0.438, "formation_energy_eV_per_atom": -0.482, "structure_is_by_analogy": true}], "energy_above_that_mixture_meV_per_atom": -11}, "notes_on_the_results": {"notes": ["The relaxed crystal is itself among the listed phases, one built by analogy with a form of SmIrIn₂.", "No lower state came from starting with parallel or opposed spins."]}, "run_times": {"relaxation_and_ground_state": ["The learned potential PET-MAD, first guess at the structure, which DFT may not use (8 atoms): 13 s on 4 vCPUs (AMD EPYC).", "r²SCAN single point, 8 runs (8 atoms): from 9 s (240 k-points, light settings) to 20 s (240 k-points, spin-polarised, light settings) on 4 vCPUs (AMD EPYC), summing to 2.0 min.", "r²SCAN single point, 4 runs (16 atoms, spin-polarised, light settings): from 12 s (120 k-points) to 19 s (128 k-points) on 16 vCPUs (AMD EPYC), summing to 61 s.", "r²SCAN relaxation (8 atoms, 240 k-points, 6 steps): 11 s on 16 vCPUs (AMD EPYC).", "r²SCAN single point with band energies (8 atoms, 240 k-points, bands at 244 k-points): 11 s on 16 vCPUs (AMD EPYC).", "r²SCAN single point with density of states (8 atoms, 108 k-points, 864-point k-mesh for the density of states): 19 s on 4 vCPUs (AMD EPYC).", "r²SCAN+SOC single point with density of states (8 atoms, 108 k-points, 864-point k-mesh for the density of states): 24 s on 16 vCPUs (AMD EPYC).", "Together these used 39 vCPU-minutes."]}}